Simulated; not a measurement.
{"film": "amorphous Ga₂O₃", "defect": "one added H", "method": "Plane-wave PAW DFT in VASP 6.6.1, with the potentials In_d, Ga_d_GW, Zn, O and H, at 450 eV, in a periodic amorphous cell of about 72 metal atoms, made self-consistent at the one k-point (¼, ¼, ¼). Each run begins with a rough one in PBEsol, which in a charged cell gives a BRMIX warning, as it starts from neutral atoms. Every run is a single point at a structure that r²SCAN relaxed in our DFT code, in a cell that a learned potential had quenched. A defect's structure is a minimum from a search about one site. It needn't be the lowest there, nor its charge the stable one. The cell has one defect for about 100 O, and a uniform background cancels any charge. Its O are matched to the perfect film's by the least movement, which also names any vacant site, and a distance from the defect is from the nearest of that site and its H. r²SCAN and LAK are meta-GGAs, and HSE06 is a screened hybrid. A shift is a core electron's binding energy, as XPS sees it, less its element's mean in the perfect cell. An initial-state shift has no hole, and is that of the depth of r²SCAN's 1s level, for the metals too. A shift with the hole comes from the cost in total energy of taking an electron from one atom's O 1s, In 3d, Ga 2p or Zn 2p shell and out of the cell, while the valence electrons relax, without spin, and the atoms and the other core electrons are held. That cost less the 1s level's depth is set against its mean over eight O, or two atoms of that metal, drawn at random from the perfect cell, and the difference is added to the initial-state shift. A defect's cell is aligned with the perfect one on the levels of the half of the atoms that lie furthest from the defect. The atoms described are any hydroxyl's O, the nearest metal to any H on metal and, where electrons are trapped, the nearby metal or pair of metals whose spheres gain most s electrons in r²SCAN. Beside an H, those must also match the metals that hold the electrons in our DFT code. If that leaves no O or no metal, the most changed one is added, which is that within 4 Å whose 1s level the defect moves most, up or down. In, Ga and Zn count as bonded to O within 2.65, 2.35 and 2.5 Å, and to H within 2.45, 2.2 and 2.25, and H to O within 1.3.", "film's_making": "The film is modelled by 8 cubic, periodic and stoichiometric cells of 180 atoms, with no surface and no hydrogen of their own. A learned potential cooled each from a melt, at 10 K/ps from 1,900 to 700 K, at no pressure. r²SCAN relaxed the cells to zero pressure, though a cube keeps a shear stress of about 1 GPa, and aged them: it put a vacancy (neutral, and +2) or a proton at each O, or a hydride beside each metal atom, relaxed, undid that and relaxed again, and kept any form that was over 0.04 eV lower with no O–O or metal–metal bond. A wider search can still find lower ones. A sputtered or ALD film isn't made so, and its structure may differ.", "known_errors": "An initial-state shift can have the wrong sign beside a defect: in our first 450 or so defects, r²SCAN's hole added 0.4 to 1.0 eV at a hydroxyl, and took 0.3 to 1.0 eV from a metal with trapped electrons, 0.2 ± 0.1 from a hydride's metal and 0.1 ± 0.2 from an O beside a vacancy. Beside a charged defect that was alone, with no free carriers, the shifts would be roughly 0.2 eV higher for each positive charge and lower for each negative one, which can be 100% of them, and that isn't added. The few drawn atoms leave the zero of the shifts with a hole unsure by about 0.04 eV, or 8% of a shift of 0.5 eV. In five defects' cells, a cutoff of 600 eV or four k-points moved r²SCAN's shifts by at most 0.01 eV, or 2% of their mean size. Between gases, such shifts were within about 5% of those of PySCF with all electrons, though each metal had only two or three gases. No larger cell was tried, and no second code has repeated a film.", "lab_check": "Against hydroxyls' measured O 1s shifts in eight crystalline hydroxides and oxyhydroxides, r²SCAN's were 14% (0.16 eV) off on average, mostly too small, which passes our bar of 25%. LAK's and HSE06's were 12% off. In amorphous InGaZnO₄, ZnGa₂O₄ and ZnAl₂O₄, seven separations of O 1s from a metal's line, less the same in that metal's own oxide, were 92% (0.23 eV) off in r²SCAN, which misses that bar, though the sources themselves scatter by 0.1 to 0.3 eV. The shifts of metal–metal bonds in GaSe and InSe had the right sign and were 33% too small, but are too few for a test. No shift at a vacancy or a hydride was checked.", "series": "XPS shifts: added H atoms in amorphous Ga₂O₃", "cell": {"name": "cell 8, site 156", "atoms_with_no_defect": "Ga72 O108", "side_Å": 12.96, "film's_density_g/cm³": 5.26}, "charge": "−1", "hydrogen_is": "a hydroxyl", "atoms_within_4_Å_of_the_defect_or_described_below,_by_their_numbers_in_this_cell,_xyz_in_Å": "H 180: 0.00 0.00 0.00; O 91: -0.79 -0.18 -0.56; O 164: 0.94 0.34 1.36; Ga 21: -0.60 0.48 -2.32; O 159: 0.20 -2.45 0.62; Ga 14: -1.56 -1.99 -0.23; Ga 39: 1.17 -1.47 1.88; Ga 63: -1.30 2.40 0.12; O 110: -1.72 1.45 1.63; Ga 68: -0.47 0.60 2.71; O 139: -0.66 2.23 -1.65; O 116: 1.15 0.00 -2.63; Ga 2: 2.44 1.35 0.91; O 90: 2.11 2.03 -0.86; O 156: -2.29 -1.54 1.50; O 150: -0.15 -1.19 3.17; O 165: 0.17 3.45 0.51; O 72: 3.71 0.17 0.49; Ga 29: 2.69 1.19 -2.37; O 103: -1.94 -0.38 -3.25; Ga 57: 0.99 3.50 -1.20; Ga 50: -3.06 -1.57 -2.23", "about_this_form": ["Its H is bonded as at charge +1, and metals nearby trap the two further electrons. Except in Ga-rich films with no In, such forms nearly always lie over their site's form at +1 in HSE06, even with the Fermi level at the conduction edge."], "atoms": [{"line": "O 1s of atom 91", "is": "a hydroxyl's O", "neighbours_(and_how_many_O_each_metal_has)": "Ga at 1.89 Å (5 O), Ga at 1.99 Å (4 O); H at 0.987 Å", "from_the_defect_Å": 0.99, "in_the_perfect_film": "Ga at 1.82 Å (4 O), Ga at 1.90 Å (4 O), Ga at 1.99 Å (5 O)", "moved_from_there_Å": 1.47, "initial-state_shift_in_r²SCAN_eV": 0.15, "of_which_the_change_from_the_perfect_film_eV": -0.3, "shift_with_the_hole_eV": {"r²SCAN": 0.53, "LAK": 0.62, "HSE06": 0.51}}, {"line": "Ga 2p of atom 50", "is": "a metal with a share of the trapped electrons", "neighbours": "O at 1.89, 1.89 and 1.93 Å; nearest metal Ga at 2.54 Å", "from_the_defect_Å": 4.1, "in_the_perfect_film": "O at 1.82, 1.83, 1.84 and 1.90 Å; nearest metal Ga at 2.88 Å", "moved_from_there_Å": 0.35, "s_electrons_gained_in_r²SCAN": 0.11, "initial-state_shift_in_r²SCAN_eV": -0.55, "of_which_the_change_from_the_perfect_film_eV": -0.49, "shift_with_the_hole_eV": {"r²SCAN": -1.01, "LAK": -1.04, "HSE06": -1.06}}, {"line": "Ga 2p of atom 14", "is": "a metal with a share of the trapped electrons", "neighbours": "O at 1.93, 1.99, 2.00 and 2.01 Å; nearest metal Ga at 2.54 Å", "from_the_defect_Å": 2.54, "in_the_perfect_film": "O at 1.82, 1.83, 1.88 and 1.90 Å; nearest metal Ga at 3.07 Å", "moved_from_there_Å": 0.5, "s_electrons_gained_in_r²SCAN": 0.05, "initial-state_shift_in_r²SCAN_eV": -0.07, "of_which_the_change_from_the_perfect_film_eV": -0.27, "shift_with_the_hole_eV": {"r²SCAN": -0.5, "LAK": -0.5, "HSE06": -0.54}}], "other_atoms_within_4_Å": {"columns": "the atom (and its neighbours), its distance from the defect in Å, its initial-state shift in r²SCAN, and the change in that from the perfect film, in eV", "rows": ["O 164 (Ga3) 1.69 0.21 0.24", "Ga 21 (5 O) 2.45 -0.23 -0.21", "O 159 (Ga3) 2.53 0.04 -0.25", "Ga 39 (4 O) 2.66 0.25 0.14", "Ga 63 (4 O) 2.73 0.16 0.27", "O 110 (Ga3) 2.78 0.38 -0.09", "Ga 68 (5 O) 2.81 -0.05 0.07", "O 139 (Ga4, was Ga3) 2.85 -0.01 0.07", "O 116 (Ga3) 2.87 0.03 0.02", "Ga 2 (4 O) 2.94 -0.41 0.15", "O 90 (Ga3) 3.05 -0.12 0.05", "O 156 (Ga3) 3.14 -0.07 -0.23", "O 150 (Ga3) 3.39 -0.13 0.04", "O 165 (Ga3) 3.49 -0.50 -0.08", "O 72 (Ga2) 3.75 -1.01 0.09", "Ga 29 (5 O) 3.78 0.04 -0.04", "O 103 (Ga3) 3.81 -0.23 0.07", "Ga 57 (5 O, was 4 O) 3.83 -0.28 -0.10"]}, "initial-state_shifts_in_r²SCAN_of_the_cell's_107_O_other_than_a_hydroxyl's": {"mean_change_from_the_perfect_film_of_the_11_within_4_Å_eV": -0.01, "greatest_eV": {"here": 0.67, "at_the_same_sites_in_the_perfect_film": 0.71}, "number_over_+0.8_eV": {"here": 0, "at_the_same_sites_in_the_perfect_film": 0}}, "rough_addition_to_the_shifts_beside_the_defect_if_it_were_alone,_with_no_background_or_free_carriers,_as_a_point_charge_in_the_film's_calculated_static_permittivity_eV": -0.24, "mean_seconds_for_one_hole_on_16_vCPUs,_with_the_last_two_starting_from_r²SCAN's_orbitals": {"the start in PBEsol": 291, "r²SCAN": 330, "LAK": 327, "HSE06": 2844}, "run_times": ["r²SCAN ground state, with core levels and field gradients, in VASP, 2 runs (180 to 181 atoms): 646 to 736 s each on 16 vCPUs (AMD EPYC).", "single points with a core hole in r²SCAN, then LAK, then HSE06, in VASP, 3 runs (181 atoms): 2,858 to 5,085 s each on 16 vCPUs (AMD EPYC, Intel Xeon).", "LAK ground state, with core levels and field gradients, in VASP (181 atoms): 483 s on 16 vCPUs (Intel Xeon).", "HSE06 ground state, with core levels and field gradients, in VASP (181 atoms): 4,267 s on 16 vCPUs (AMD EPYC)."]}